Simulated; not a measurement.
{"formula": "La2SF4", "space_group": "R-3m", "property": "electric field gradients and quadrupole couplings", "method": {"name": "r²SCAN", "program": "dft", "known_error": "In our tests on 74 crystals, 83 quadrupole couplings of various elements lay typically 10% from the measured ones, and within 25% four times in five, though small ones can be far off."}, "notes": ["The gradients are for atoms at rest. Vzz is the tensor's principal value of largest size. A coupling is the size of eQVzz/h, for the isotope's tabulated quadrupole moment Q (Stone, IAEA, INDC(NDS)-0833, 2021). A site's number counts its element's sites in the structure's order.", "The remaining notes are on the crystal's structure and ground state.", "The gap of a halide in r²SCAN is typically 25 to 35% too narrow, by our tests."], "structure": {"cell": {"a": 4.16, "c": 22.676}, "sites": [["La", "6c", 0, 0, 0.2455], ["S", "3a", 0, 0, 0], ["F", "6c", 0, 0, 0.1386], ["F", "6c", 0, 0, 0.429]], "relaxed_in": "r²SCAN", "starting_structure": "a calculated one, made by putting other elements into a structure from the Materials Project or the Crystallography Open Database and relaxing it with the learned potential PET-OMat"}, "values": {"sites": {"La": {"Vzz_1e21_V_per_m2": 7.71, "asymmetry": 0.0, "Vzz_axis": "along c (towards a neighbouring F)", "isotope": "139La", "quadrupole_coupling_size_MHz": 38.4, "highest_NQR_line_MHz": 8.23}, "S": {"Vzz_1e21_V_per_m2": -1.27, "asymmetry": 0.0, "isotope": "33S", "quadrupole_coupling_size_MHz": 2.13, "highest_NQR_line_MHz": 1.06}, "F1": {"Vzz_1e21_V_per_m2": 1.55, "asymmetry": 0.0}, "F2": {"Vzz_1e21_V_per_m2": -2.68, "asymmetry": 0.0}}}, "ground_state": {"method": "r²SCAN", "program": "dft", "energy_above_hull_meV_per_atom": 0, "magnetic_order": "none"}, "run_times": {"this_property": ["r²SCAN single point with electric field gradients (7 atoms, 392 k-points): 10 s on 4 vCPUs (Intel Xeon)."]}}